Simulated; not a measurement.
{"material": "rutile TiO₂ with 4 Ta for Ti and 1 Ti vacancy in 16 formula units, in the lowest arrangement found, stress-free", "wanted": "its permittivity, soft modes and gap, as a capacitor's dielectric", "series": ["rutile TiO₂ with 4 M for Ti and 1 Ti vacancy in 16 formula units, in the lowest arrangement found, stress-free: M changes", "rutile TiO₂ with n times 4 Ta for Ti and 1 Ti vacancy, in the lowest arrangement found, stress-free: the share changes"], "method": "Plane-wave PAW DFT in VASP 6.6.1 (a patched build, r10), at 0 K and without spin, in a neutral periodic cell, Ti₁₁Ta₄O₃₂. It has a cutoff of 600 eV, mostly the GW potentials, a correction for Pulay stress, and 8 k-points, moved a quarter of a step off Γ. The learned potential PET-MAD relaxed all 234 distinct arrangements of the added and missing atoms. It then searched for distortions from 222 shaken starts, and PBEsol relaxed its lowest 7 minima and went on from the lowest. The arrangements had two searches, of which the second and longer favoured symmetric ones, and replaced the first only if PBEsol put it 3 meV per formula unit lower. As the cell repeats, its added Ta atoms form an endless network of sites under 4.7 Å apart. Each functional relaxed the atoms and the lattice itself, and went on downhill wherever a vibration at Γ was unstable, alone or with a strain, whose stiffness was taken from the learned potential. So only distortions with this cell's period were tried. Force constants are by central differences: along all 138 directions in PBEsol, and along the soft and polar ones (16 in r²SCAN+rVV10 and 17 in the LDA) in the others, with PBEsol's between the rest. Optical permittivities and Born charges are by perturbation theory, which VASP doesn't have for meta-GGAs. So each permittivity that is labelled r²SCAN+rVV10 has that functional's structure and forces, but PBEsol's optical part and Born charges on that structure. For fields of 1 MV/cm, the atoms are relaxed at fixed strain under the field's forces on their zero-field Born charges, with the symmetry that the field leaves. Gaps are on a finer mesh through Γ. A hybrid's is for the r²SCAN+rVV10 structure, as PBEsol's gap there plus the hybrid's change from it on a coarse mesh. The dielectric-dependent hybrid is PBE0 with its share of exact exchange set to 1 over PBEsol's mean optical permittivity there.", "definitions": "Permittivities are relative and at fixed strain, for one domain with classical ions at 0 K, and have no part from moving walls, hopping defects or carriers. a, b and c are the conventional axes of the ideal rutile structure, as this cell deforms them. Where it shears them, values along a, b and c are along the three perpendicular directions that lie nearest to them. A mean is a third of the trace. A numerical range is for every force constant being 0.1 eV/Å² stiffer or softer, and a permittivity is given as over a value where a direction that carries a dipole is too flat to resolve. The permittivity between two fields is the change in electric displacement over the change in field, each applied to the relaxed cell. An axis's soft mode is the lowest transverse vibration that gives at least a tenth of the ions' permittivity along it, or else the one that gives most. Where several give about a tenth, a slight change in the forces can change which that is. A negative frequency is an imaginary one. A polar distortion is one that allows a polarisation which the ions on their ideal sites wouldn't, and may be only a dopant's off-centring. Shifts are from the nearest ideal sites, less the anions' mean shift. Their polarisation has no part from the electrons, and includes that of the atoms that move around a dopant or vacancy, which isn't ferroelectricity. Space groups hold within 0.012 Å, and coordinations are Hoppe's effective ones. A cell's framework is the bonds of the cations on Ti's sites, up to 1.3 times each one's mean length. The cell counts as its phase while it keeps most of the ideal framework's bonds, gains few others, and keeps roughly its shape, so it may be tilted, distorted, or rebuilt around a dopant.", "known_errors": ["Against measurements, where the first method is judged by marks that were set beforehand. In these checks alone, a cell with any polar distortion counts as having a 1/ε of 0, since none of the measured crystals is ferroelectric.", "1/ε of rutile, anatase, SnO₂ and GeO₂ at room temperature, in r²SCAN+rVV10, PBEsol and the LDA: 7 values are off by a mean 27%, 31% and 21%, or with signs −23%, −31% and −19% (mark 20%). That misses.", "1/ε of rutile, titanates and BaZrO₃ under 50 K, in r²SCAN+rVV10, PBEsol and the LDA: 6 values are off by a mean 32%, 49% and 31%, or with signs −27%, −49% and −2.7% (mark 20%). That misses.", "1/ε between undoped oxides or their axes, in r²SCAN+rVV10, PBEsol and the LDA: 20 changes are off by 23%, 24% and 26% of their mean size (mark 50%); the sign is right in 20, 20 and 20 of 20 (mark 80%). That passes. Scored again afterwards, with each polar cell's own permittivity: 20 changes are off by 24%, 26% and 26% of their mean size; the sign is right in 20, 19 and 20 of 20.", "1/ε with doping or alloying, in rutile, perovskites and MgO, where Al in rutile has only a sign, in r²SCAN+rVV10, PBEsol and the LDA: 7 changes are off by 132%, 122% and 136% of their mean size (mark 50%); the sign is right in 8, 5 and 7 of 10 (mark 80%). That misses. Scored again afterwards, with each polar cell's own permittivity: 7 changes are off by 62%, 72% and 63% of their mean size; the sign is right in 8, 6 and 7 of 10.", "SrTiO₃'s permittivity between ±1 MV/cm at room temperature, from a fit that is probably extrapolated, and which of two directions in rutile a field lowers more, in r²SCAN+rVV10, PBEsol and the LDA: 1 value is off by 39%, 54% and 17%, or with signs 39%, 54% and 17% (mark 30%); the sign is right in 1, 1 and 1 of 1 (mark 100%). That misses.", "Undoped oxides' soft modes at room temperature, in r²SCAN+rVV10, PBEsol and the LDA: 11 values are off by a mean 17%, 27% and 15%, or with signs −14%, −27% and −9% (mark 15%). That misses.", "Undoped oxides' lattice constants at room temperature, in r²SCAN+rVV10, PBEsol and the LDA: 12 values are off by a mean 0.2%, 0.3% and 1.2%, or with signs −0.2%, −0.3% and −1.2% (mark 0.5%). That passes.", "Undoped oxides' optical permittivity, which for the first method is PBEsol's on its structure, in r²SCAN+rVV10, PBEsol and the LDA: 7 values are off by a mean 15%, 16% and 15%, or with signs 15%, 16% and 15% (mark 10%). That misses.", "Undoped oxides' gaps, mostly optical ones, in HSE06, the dielectric-dependent hybrid, r²SCAN+rVV10, PBEsol and the LDA: 18 values are off by a mean 8%, 6%, 29%, 42% and 40%, or with signs −2.6%, 3.0%, −29%, −42% and −40% (mark 10%); 11 changes are off by 38%, 20%, 38%, 48% and 43% of their mean size (mark 50%); the sign is right in 10, 11, 10, 9 and 10 of 11 (mark 80%). That passes.", "Undoped rutile TiO₂ is much too soft here. Its permittivity in r²SCAN+rVV10 is about 270 along a and 440 along c, against a measured 90 and 167 at room temperature, and 115 and 251 at 4 K (Samara and Peercy). So it probably turns polar too readily with strain or dopants. In PBEsol even the stress-free crystal distorts, by its vibration at (½, ½, ¼), which the real one doesn't.", "A ferroelectric cell's permittivity is that of one frozen domain. So a dopant or strain that makes it more polar can lower it here, and yet raise it at room temperature, by bringing the Curie point nearer. No such permittivity has a check against measurements.", "A finer k-mesh moved a soft mode's force constant by up to 0.1 eV/Å² in rutile, anatase and SrTiO₃, which is about 3% of a permittivity of 100, and 30% of one of 1,000. Equivalent axes can differ by as much. Four cases were repeated whole on finer meshes, which moved their gaps by under 1%.", "In the first 63 repeats in Quantum ESPRESSO, with other potentials, PBEsol's 1/ε differed by a median 3%. Soft crystals differed more: KTaO₃'s permittivity was about 330 here and 2,500 there, and BaO's 109 and 75.", "A doped cell is one arrangement, and not an average over them. So the arrangement, and the cell's shape, can decide the sign of a change, and of a trend with the share.", "The learned potential slightly favours polar forms. Of the first 135 cells that were searched again from another seed, two ended lower, by 1 and 4 meV per formula unit. "], "doubts": ["Some of these results are doubtful; see the notes after them."], "principal_static_permittivities": {"PBEsol": [156, 186, 233], "LDA": [107, 159, 286]}, "its_share_of_the_ions'_permittivity": {"PBEsol": [0.18, 0.18, 0.25], "LDA": [0.46, 0.46, 0.18]}, "the_cell's_lowest_and_highest_optical_vibration_per_cm": {"PBEsol": [56, 890]}, "gap_eV": {"PBEsol": 1.86, "LDA": 1.83, "HSE06": 3.38, "dielectric-dependent hybrid": 3.15}, "dielectric-dependent_hybrid's_share_of_exact_exchange": 0.144, "space_group": {"r²SCAN+rVV10": "F222", "PBEsol": "C2, with a polar distortion", "LDA": "F222"}, "a_b_c_A": {"PBEsol": [4.653, 4.653, 2.961], "LDA": [4.612, 4.612, 2.939]}, "angles_deg": {"PBEsol": [90.0, 90.0, 90.4], "LDA": [90.0, 90.0, 90.5]}, "volume_per_formula_unit_A3": {"PBEsol": 32.05, "LDA": 31.25}, "polarisation_of_the_ions'_shifts_by_formal_charges_uC_per_cm2": {"PBEsol": 4.9, "LDA": 0.0}, "changes": {"from": "rutile TiO₂, stress-free", "the gap, in eV": {"PBEsol": -0.01, "LDA": -0.01, "HSE06": -0.02, "dielectric-dependent hybrid": 0.15, "methods_agree_on_the_sign": "too close to tell"}}, "notes_on_the_results": {"doubts": ["The cell has a polar distortion in PBEsol but not in r²SCAN+rVV10 and the LDA, so their static permittivities lie on opposite sides of a polar instability.", "In PBEsol the cell is polar, so its permittivity may be a frozen ferroelectric's, and far from that at room temperature."]}, "run_times": ["a search with the learned potential PET-MAD, 3 runs (47 atoms): 247 to 442 s each on 16 vCPUs (Intel Xeon).", "a search with the learned potential PET-MAD, 3 runs (47 atoms): 585 to 639 s each on 32 vCPUs (AMD EPYC).", "PBEsol relaxation in VASP, 25 runs (47 atoms): 118 to 1,271 s each on 32 vCPUs (AMD EPYC, Intel Xeon).", "PBEsol forces on displaced atoms in VASP, 28 runs (47 atoms): 1,152 to 2,790 s each on 32 vCPUs (AMD EPYC, Intel Xeon).", "r²SCAN+rVV10 relaxation in VASP, 5 runs (47 atoms): 1,066 to 1,707 s each on 32 vCPUs (AMD EPYC, Intel Xeon).", "PBEsol permittivity and Born charges by perturbation theory in VASP, 3 runs (47 atoms): 1,955 to 2,110 s each on 32 vCPUs (AMD EPYC, Intel Xeon).", "r²SCAN+rVV10 forces on displaced atoms in VASP, 9 runs (47 atoms): 879 to 1,829 s each on 32 vCPUs (AMD EPYC, Intel Xeon).", "r²SCAN+rVV10 relaxation under constant forces in VASP, 2 runs (47 atoms): 1,769 to 2,162 s each on 32 vCPUs (AMD EPYC, Intel Xeon).", "r²SCAN+rVV10 levels on a fine mesh in VASP (47 atoms): 1,723 s on 32 vCPUs (AMD EPYC).", "PBEsol relaxation under constant forces in VASP, 2 runs (47 atoms): 632 to 1,250 s each on 32 vCPUs (AMD EPYC).", "PBEsol levels on a fine mesh in VASP, 4 runs (47 atoms): 634 to 1,361 s each on 32 vCPUs (AMD EPYC, Intel Xeon).", "LDA relaxation in VASP, 3 runs (47 atoms): 245 to 1,191 s each on 32 vCPUs (AMD EPYC).", "LDA forces on displaced atoms in VASP, 7 runs (47 atoms): 274 to 1,421 s each on 32 vCPUs (AMD EPYC).", "LDA permittivity and Born charges by perturbation theory in VASP (47 atoms): 2,620 s on 32 vCPUs (AMD EPYC).", "LDA relaxation under constant forces in VASP (47 atoms): 701 s on 32 vCPUs (AMD EPYC).", "LDA levels on a fine mesh in VASP (47 atoms): 925 s on 32 vCPUs (AMD EPYC).", "HSE06 single point in VASP, 3 runs (47 atoms): 3,765 to 5,561 s each on 32 vCPUs (AMD EPYC).", "dielectric-dependent hybrid single point in VASP (47 atoms): 2,961 s on 32 vCPUs (AMD EPYC)."]}